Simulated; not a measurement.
{"material": "RuGa on Ga₂AsSb(001)", "family": "metallic compounds on III–V and II–VI semiconductors", "design": {"semiconductor": "Ga2AsSb", "face": "(001)", "contact": "RuGa"}, "name": "RuGa on Ga₂AsSb(001)", "semiconductor": "Ga2AsSb", "semiconductor_face": "(001)", "contact": "RuGa", "contact_structure": "relaxed from COD 1523920", "contact_space_group": "Pm-3m", "spin": "none, so any magnetic order is left out", "terminating_element": null, "segregated_element": null, "method": "Periodic cells of alternating semiconductor and contact, each with two interfaces and its own orientation of the contact, which takes the strain. The learned potential PET-MAD chose each cell's endings and arrangement. Our DFT code then relaxed all but the semiconductor's middle in r²SCAN (PAW, 480 eV). A barrier joins r²SCAN's Fermi level to the bulk's HSE06 band edges through the electrostatic potential in that middle, with spin–orbit coupling in the valence edge. It and the interface energy are means of the cell's two interfaces. The interface energy is against the bulk semiconductor and the strained contact, whose strain energy is the learned potential's, at the chemical potentials given, which are in the middle of any range that is left free, and against the pure element for any added atoms. That with no reservoir has each cell at the potentials that favour it least, of those that the two crystals allow with the difference between the two mixed elements held as given. A relaxation has settled once its forces are under 0.12 eV/Å and the next step promises under 0.03 eV, or once they are under 0.35 eV/Å and two steps have gained under 0.03 eV.", "check_against_measurements": {"summary": "This method failed its comparison with measurements on such contacts. Against 47 published barriers of cleanly laid contacts on III–V crystals, nearly all pure metals and two on an antimony-covered face, it was 0.30 eV off (root mean square), and 0.19 eV too low on average. The difference between two contacts on one crystal was 0.22 eV off, which is worse than the 0.17 eV of predicting none, though the difference between two semiconductors under one metal did beat that. These compounds, the ordered alloys and interface energies are unchecked. So these values are this method's, and aren't known to be a real contact's.", "properties": {}}, "notes": ["arsenic's chemical potential is against its layers as r²SCAN relaxed them, which lie much further apart than in grey arsenic", "every interface is clean and at 0 K; the search lets the outer 3 to 4 Å of each crystal mix, which for a reactive metal can take up most or all of the contact, as that may be only 11 Å thick", "the search is short and can miss the lowest arrangement, and the barriers have no image lowering or band bending", "the k-mesh is shifted to leave out the zone's centre, so states at a band's very edge aren't sampled; a negative barrier means that the Fermi level lies in the band, and its size is rough", "VASP supplied the band edges' small steps from the k-mesh to the true extrema, and the spin–orbit shift", "the two mixed elements' chemical potentials differ as the energies of formation of GaAs and GaSb do, or as nearly as the contact allows", "Ga₂AsSb is an ordered crystal, which stands for the alloy with equal parts", "a parent compound's calculated gap is 0.2 to 0.4 eV too narrow, so this crystal's is probably narrower than the real alloy's"], "caution": "Some of these results are doubtful; see the notes after them.", "electron_barrier_eV": 0.2, "hole_barrier_eV": 0.21, "hse06_band_gap_eV": 0.41, "interface_energy_J_per_m2": 0.71, "interface_energy_with_no_reservoir_J_per_m2": 0.86, "values_are": "means over the cells", "cells_without_a_result": 0, "barrier_standard_error_eV": 0.07, "barrier_standard_error_is": "from the 0.14 eV by which such a contact's cells usually scatter", "chemical_potentials_against_the_elements_eV": {"Ga": -0.2, "As": -0.63, "Sb": -0.2, "Ru": -0.45}, "cells": [{"contact_face": "(100)", "contact_strains_percent": [-1.5, -1.5], "area_angstrom2": 87.2, "formula": "As20Ga90Ru40Sb25", "electron_barrier_eV": 0.05, "hole_barrier_eV": 0.36, "interface_energy_J_per_m2": 0.64, "k_mesh": [4, 4, 1], "largest_force_eV_per_angstrom": 0.067, "relaxation_settled": true, "thickest_mixed_layer_angstrom": 0.0, "contact_atoms": 90, "contact_atoms_over_3.6_angstrom_from_the_semiconductors": 74, "structure_from_the_learned_potential": {"lattice_angstrom": [[4.176, 8.351, 0.0], [-8.351, 4.176, 0.0], [-0.783, -0.359, 40.924]], "species": ["Ga", "Ga", "Ga", "Ga", "Ga", "Ga", "Ga", "Ga", "Ga", "Ga", "Ru", "Ru", "Ru", "Ru", "Ru", "Ru", "Ru", "Ru", "Ru", "Ru", "Ga", "Ga", "Ga", "Ga", "Ga", "Ga", "Ga", "Ga", "Ga", "Ga", "Sb", "Sb", "Sb", "Sb", "Sb", "Ga", "Ga", "Ga", "Ga", "Ga", "As", "As", "As", "As", "As", "Ga", "Ga", "Ga", "Ga", "Ga", "Sb", "Sb", "Sb", "Sb", "Sb", "Ga", "Ga", "Ga", "Ga", "Ga", "As", "As", "As", "As", "As", "Ga", "Ga", "Ga", "Ga", "Ga", "Sb", "Sb", "Sb", "Sb", "Sb", "Ga", "Ga", "Ga", "Ga", "Ga", "As", "As", "As", "As", "As", "Ga", "Ga", "Ga", "Ga", "Ga", "Sb", "Sb", "Sb", "Sb", "Sb", "Ga", "Ga", "Ga", "Ga", "Ga", "As", "As", "As", "As", "As", "Ga", "Ga", "Ga", "Ga", "Ga", "Sb", "Sb", "Sb", "Sb", "Sb", "Ga", "Ga", "Ga", "Ga", "Ga", "Ga", "Ga", "Ga", "Ga", "Ga", "Ru", "Ru", "Ru", "Ru", "Ru", "Ru", "Ru", "Ru", "Ru", "Ru", "Ga", "Ga", "Ga", "Ga", "Ga", "Ga", "Ga", "Ga", "Ga", "Ga", "Ru", "Ru", "Ru", "Ru", "Ru", "Ru", "Ru", "Ru", "Ru", "Ru", "Ga", "Ga", "Ga", "Ga", "Ga", "Ga", "Ga", "Ga", "Ga", "Ga", "Ru", "Ru", "Ru", "Ru", "Ru", "Ru", "Ru", "Ru", "Ru", "Ru"], "cartesian_positions_angstrom": [[-2.357, 8.545, -15.918], [-6.103, 3.158, -15.887], [-5.296, 8.96, -15.888], [0.574, 8.143, -15.887], [3.492, 7.753, -15.874], [-2.774, 5.621, -15.854], [0.139, 5.187, -15.848], [-3.167, 2.724, -15.841], [-5.718, 6.054, -15.836], [-0.273, 2.317, -15.812], [1.825, 6.464, -14.399], [-3.61, 10.233, -14.417], [-0.682, 9.803, -14.374], [-1.118, 6.871, -14.349], [-4.044, 7.309, -14.353], [-4.433, 4.397, -14.299], [-1.93, 1.038, -14.275], [-7.372, 4.818, -14.245], [1.406, 3.556, -14.213], [-1.536, 3.979, -14.189], [-2.369, 8.563, -13.05], [-6.115, 3.112, -13.02], [0.566, 8.107, -12.982], [-5.25, 9.029, -12.925], [3.486, 7.67, -12.888], [0.159, 5.274, -12.843], [-3.239, 2.685, -12.837], [-2.792, 5.678, -12.8], [-5.678, 6.068, -12.786], [-0.272, 2.294, -12.778], [-4.186, 6.2, -10.454], [-4.991, 10.46, -10.354], [0.494, 6.231, -10.221], [-3.393, 2.136, -10.165], [-0.533, 2.122, -10.073], [-4.245, 8.309, -8.821], [-4.091, 4.238, -8.71], [0.099, 8.37, -8.659], [4.058, 8.29, -8.634], [-0.002, 4.215, -8.558], [-6.265, 4.123, -7.402], [2.113, 4.096, -7.265], [2.077, 8.336, -7.147], [-2.089, 4.288, -7.211], [-2.098, 8.403, -7.433], [-2.088, 10.44, -5.952], [-6.265, 6.184, -5.922], [2.089, 6.197, -5.872], [-2.088, 2.15, -5.872], [-2.088, 6.368, -5.906], [-4.176, 2.088, -4.326], [-4.176, 6.264, -4.326], [-4.176, 10.439, -4.326], [0.0, 2.088, -4.326], [0.0, 6.264, -4.326], [-4.176, 4.176, -2.748], [-4.176, 8.351, -2.748], [0.0, 0.0, -2.748], [0.0, 4.176, -2.748], [0.0, 8.351, -2.748], [-6.264, 4.176, -1.374], [2.088, 4.176, -1.374], [2.088, 8.351, -1.374], [-2.088, 4.176, -1.374], [-2.088, 8.351, -1.374], [-2.088, 10.439, 0.0], [-6.264, 6.264, 0.0], [2.088, 6.264, 0.0], [-2.088, 2.088, 0.0], [-2.088, 6.264, 0.0], [-4.176, 2.088, 1.579], [-4.176, 6.264, 1.579], [-4.176, 10.439, 1.579], [0.0, 2.088, 1.579], [0.0, 6.264, 1.579], [-4.176, 4.176, 3.158], [-4.176, 8.351, 3.158], [0.0, 0.0, 3.158], [0.0, 4.176, 3.158], [0.0, 8.351, 3.158], [-6.264, 4.176, 4.531], [2.088, 4.176, 4.531], [2.088, 8.351, 4.531], [-2.088, 4.176, 4.531], [-2.088, 8.351, 4.531], [-2.103, 10.439, 5.906], [-6.251, 6.261, 5.9], [2.079, 6.267, 5.902], [-2.09, 2.091, 5.9], [-2.081, 6.264, 5.908], [0.009, 2.096, 7.472], [-0.01, 10.413, 7.482], [-4.196, 10.399, 7.497], [-4.166, 6.294, 7.5], [0.004, 6.266, 7.505], [-4.117, 4.172, 9.012], [4.103, 8.343, 9.01], [0.104, 4.169, 9.07], [-0.082, 8.349, 9.1], [-4.181, 8.348, 9.15], [-6.285, 4.182, 10.296], [-1.98, 4.17, 10.37], [2.01, 8.322, 10.432], [-2.141, 8.352, 10.583], [-6.223, 8.351, 10.614], [-2.048, 2.086, 11.721], [-2.152, 10.565, 11.798], [-6.256, 6.147, 11.823], [-2.032, 6.168, 11.873], [2.04, 6.329, 11.989], [-4.142, 2.62, 13.235], [-4.131, 5.479, 13.33], [-0.038, 1.577, 13.393], [-4.16, 11.236, 13.524], [-0.072, 6.262, 13.619], [-3.979, 2.354, 15.936], [-0.205, 7.759, 15.946], [-0.593, 4.873, 15.963], [-3.586, 5.318, 15.998], [-1.0, 1.921, 16.006], [-2.78, 11.125, 16.048], [2.755, 7.336, 16.089], [-6.519, 5.691, 16.147], [-3.16, 8.195, 16.18], [-6.061, 8.626, 16.209], [-2.292, 3.619, 17.355], [1.459, 9.03, 17.378], [-1.454, 9.456, 17.408], [-5.233, 4.012, 17.435], [-1.872, 6.516, 17.463], [1.038, 6.126, 17.515], [0.6, 3.201, 17.511], [-4.819, 6.938, 17.533], [-8.159, 4.434, 17.562], [-4.389, 9.869, 17.576], [-3.956, 2.358, 18.973], [-0.218, 7.805, 18.997], [-3.547, 5.25, 19.0], [-1.084, 1.945, 19.011], [-0.65, 4.857, 19.016], [-2.694, 11.12, 19.033], [2.689, 7.382, 19.048], [-6.481, 5.686, 19.048], [-3.113, 8.187, 19.046], [-6.077, 8.615, 19.076], [-5.218, 4.02, 20.519], [-1.459, 9.458, 20.509], [-1.881, 6.526, 20.52], [-2.309, 3.605, 20.511], [-8.154, 4.445, 20.551], [-4.388, 9.873, 20.543], [-4.804, 6.938, 20.53], [1.445, 9.044, 20.509], [1.024, 6.12, 20.531], [0.606, 3.186, 20.538], [-3.55, 5.272, 22.039], [-3.973, 2.36, 22.041], [-0.219, 7.79, 22.04], [-0.637, 4.85, 22.044], [-6.482, 5.69, 22.045], [-2.717, 11.132, 22.044], [-3.131, 8.199, 22.04], [-1.06, 1.937, 22.047], [2.699, 7.374, 22.044], [-6.068, 8.611, 22.041], [-5.223, 4.031, 23.563], [-1.462, 9.461, 23.55], [-1.884, 6.519, 23.552], [-2.305, 3.604, 23.574], [-8.155, 4.455, 23.582], [-4.396, 9.877, 23.539], [-4.817, 6.938, 23.547], [1.456, 9.046, 23.562], [1.032, 6.112, 23.54], [0.61, 3.182, 23.578]]}, "structure_relaxed_in_r2scan": {"lattice_angstrom": [[4.176, 8.351, 0.0], [-8.351, 4.176, 0.0], [-0.776, -0.369, 40.973]], "species": ["Ga", "Ga", "Ga", "Ga", "Ga", "Ga", "Ga", "Ga", "Ga", "Ga", "Ru", "Ru", "Ru", "Ru", "Ru", "Ru", "Ru", "Ru", "Ru", "Ru", "Ga", "Ga", "Ga", "Ga", "Ga", "Ga", "Ga", "Ga", "Ga", "Ga", "Sb", "Sb", "Sb", "Sb", "Sb", "Ga", "Ga", "Ga", "Ga", "Ga", "As", "As", "As", "As", "As", "Ga", "Ga", "Ga", "Ga", "Ga", "Sb", "Sb", "Sb", "Sb", "Sb", "Ga", "Ga", "Ga", "Ga", "Ga", "As", "As", "As", "As", "As", "Ga", "Ga", "Ga", "Ga", "Ga", "Sb", "Sb", "Sb", "Sb", "Sb", "Ga", "Ga", "Ga", "Ga", "Ga", "As", "As", "As", "As", "As", "Ga", "Ga", "Ga", "Ga", "Ga", "Sb", "Sb", "Sb", "Sb", "Sb", "Ga", "Ga", "Ga", "Ga", "Ga", "As", "As", "As", "As", "As", "Ga", "Ga", "Ga", "Ga", "Ga", "Sb", "Sb", "Sb", "Sb", "Sb", "Ga", "Ga", "Ga", "Ga", "Ga", "Ga", "Ga", "Ga", "Ga", "Ga", "Ru", "Ru", "Ru", "Ru", "Ru", "Ru", "Ru", "Ru", "Ru", "Ru", "Ga", "Ga", "Ga", "Ga", "Ga", "Ga", "Ga", "Ga", "Ga", "Ga", "Ru", "Ru", "Ru", "Ru", "Ru", "Ru", "Ru", "Ru", "Ru", "Ru", "Ga", "Ga", "Ga", "Ga", "Ga", "Ga", "Ga", "Ga", "Ga", "Ga", "Ru", "Ru", "Ru", "Ru", "Ru", "Ru", "Ru", "Ru", "Ru", "Ru"], "cartesian_positions_angstrom": [[-2.358, 8.551, -15.919], [-6.103, 3.18, -15.88], [-5.302, 8.962, -15.893], [0.57, 8.159, -15.9], [3.491, 7.766, -15.872], [-2.776, 5.626, -15.851], [0.126, 5.178, -15.836], [-3.16, 2.735, -15.824], [-5.73, 6.059, -15.816], [-0.276, 2.334, -15.781], [1.815, 6.469, -14.438], [-3.602, 10.245, -14.442], [-0.68, 9.814, -14.385], [-1.127, 6.872, -14.36], [-4.057, 7.321, -14.367], [-4.42, 4.412, -14.3], [-1.92, 1.053, -14.257], [-7.383, 4.83, -14.208], [1.396, 3.568, -14.16], [-1.535, 3.989, -14.131], [-2.369, 8.569, -13.048], [-6.105, 3.121, -13.019], [0.564, 8.108, -13.023], [-5.243, 9.044, -12.936], [3.468, 7.659, -12.89], [0.164, 5.305, -12.804], [-3.248, 2.693, -12.809], [-2.79, 5.703, -12.79], [-5.672, 6.063, -12.77], [-0.277, 2.306, -12.734], [-4.184, 6.173, -10.443], [-4.986, 10.454, -10.332], [0.504, 6.184, -10.192], [-3.391, 2.151, -10.161], [-0.538, 2.122, -10.065], [-4.247, 8.284, -8.823], [-4.098, 4.233, -8.683], [0.098, 8.362, -8.688], [4.057, 8.296, -8.627], [0.005, 4.192, -8.53], [-6.269, 4.116, -7.379], [2.122, 4.08, -7.253], [2.065, 8.334, -7.156], [-2.089, 4.282, -7.197], [-2.1, 8.4, -7.432], [-2.089, 10.428, -5.949], [-6.262, 6.173, -5.918], [2.088, 6.191, -5.883], [-2.09, 2.144, -5.879], [-2.087, 6.374, -5.909], [-4.176, 2.088, -4.326], [-4.176, 6.264, -4.326], [-4.176, 10.439, -4.326], [0.0, 2.088, -4.326], [0.0, 6.264, -4.326], [-4.176, 4.176, -2.748], [-4.176, 8.351, -2.748], [0.0, 0.0, -2.748], [0.0, 4.176, -2.748], [0.0, 8.351, -2.748], [-6.264, 4.176, -1.374], [2.088, 4.176, -1.374], [2.088, 8.351, -1.374], [-2.088, 4.176, -1.374], [-2.088, 8.351, -1.374], [-2.088, 10.439, 0.0], [-6.264, 6.264, 0.0], [2.088, 6.264, 0.0], [-2.088, 2.088, 0.0], [-2.088, 6.264, 0.0], [-4.176, 2.088, 1.579], [-4.176, 6.264, 1.579], [-4.176, 10.439, 1.579], [0.0, 2.088, 1.579], [0.0, 6.264, 1.579], [-4.176, 4.176, 3.158], [-4.176, 8.351, 3.158], [0.0, 0.0, 3.158], [0.0, 4.176, 3.158], [0.0, 8.351, 3.158], [-6.264, 4.176, 4.531], [2.088, 4.176, 4.531], [2.088, 8.351, 4.531], [-2.088, 4.176, 4.531], [-2.088, 8.351, 4.531], [-2.103, 10.439, 5.912], [-6.252, 6.258, 5.905], [2.08, 6.268, 5.907], [-2.091, 2.09, 5.907], [-2.084, 6.261, 5.912], [0.01, 2.095, 7.472], [-0.012, 10.416, 7.481], [-4.197, 10.403, 7.498], [-4.169, 6.297, 7.498], [0.002, 6.261, 7.498], [-4.124, 4.176, 9.014], [4.099, 8.344, 9.019], [0.11, 4.168, 9.071], [-0.095, 8.344, 9.09], [-4.193, 8.35, 9.147], [-6.286, 4.193, 10.298], [-1.988, 4.169, 10.348], [1.995, 8.314, 10.412], [-2.148, 8.351, 10.553], [-6.227, 8.355, 10.608], [-2.077, 2.079, 11.686], [-2.146, 10.561, 11.781], [-6.26, 6.149, 11.845], [-2.034, 6.173, 11.84], [2.014, 6.333, 11.987], [-4.148, 2.621, 13.221], [-4.117, 5.471, 13.313], [-0.085, 1.575, 13.349], [-4.162, 11.242, 13.488], [-0.098, 6.264, 13.603], [-3.971, 2.359, 15.887], [-0.207, 7.757, 15.924], [-0.572, 4.87, 15.945], [-3.58, 5.327, 15.958], [-0.964, 1.917, 15.962], [-2.792, 11.139, 16.044], [2.772, 7.331, 16.093], [-6.525, 5.696, 16.178], [-3.152, 8.193, 16.168], [-6.06, 8.625, 16.195], [-2.287, 3.618, 17.283], [1.469, 9.042, 17.316], [-1.443, 9.465, 17.363], [-5.223, 4.002, 17.403], [-1.863, 6.505, 17.448], [1.049, 6.139, 17.514], [0.597, 3.213, 17.521], [-4.81, 6.936, 17.524], [-8.154, 4.44, 17.596], [-4.385, 9.859, 17.592], [-3.943, 2.358, 18.932], [-0.216, 7.813, 18.966], [-3.539, 5.241, 18.971], [-1.094, 1.955, 18.99], [-0.651, 4.859, 19.001], [-2.684, 11.115, 19.023], [2.686, 7.386, 19.045], [-6.467, 5.689, 19.051], [-3.097, 8.187, 19.028], [-6.074, 8.613, 19.069], [-5.204, 4.013, 20.526], [-1.448, 9.46, 20.522], [-1.874, 6.522, 20.536], [-2.309, 3.603, 20.521], [-8.151, 4.445, 20.571], [-4.38, 9.873, 20.564], [-4.79, 6.936, 20.545], [1.441, 9.05, 20.521], [1.023, 6.125, 20.546], [0.603, 3.184, 20.557], [-3.546, 5.273, 22.055], [-3.97, 2.359, 22.061], [-0.216, 7.791, 22.063], [-0.632, 4.847, 22.062], [-6.474, 5.688, 22.057], [-2.714, 11.135, 22.064], [-3.123, 8.199, 22.061], [-1.058, 1.935, 22.062], [2.701, 7.374, 22.061], [-6.065, 8.609, 22.055], [-5.215, 4.032, 23.58], [-1.456, 9.467, 23.571], [-1.88, 6.509, 23.571], [-2.299, 3.601, 23.599], [-8.153, 4.46, 23.608], [-4.392, 9.877, 23.557], [-4.817, 6.932, 23.566], [1.466, 9.055, 23.589], [1.036, 6.108, 23.555], [0.609, 3.173, 23.604]]}}, {"contact_face": "(100)", "contact_strains_percent": [-1.5, -1.5], "area_angstrom2": 69.7, "formula": "As16Ga72Ru32Sb16", "electron_barrier_eV": 0.2, "hole_barrier_eV": 0.21, "interface_energy_J_per_m2": 0.73, "rough_electron_barriers_at_the_semiconductors_upper_and_lower_faces_from_the_field_in_its_middle_eV": [0.27, 0.14], "k_mesh": [4, 4, 1], "largest_force_eV_per_angstrom": 0.117, "relaxation_settled": true, "thickest_mixed_layer_angstrom": 0.0, "contact_atoms": 72, "contact_atoms_over_3.6_angstrom_from_the_semiconductors": 54, "structure_from_the_learned_potential": {"lattice_angstrom": [[8.351, 0.0, 0.0], [0.0, 8.351, 0.0], [-4.171, -0.007, 38.02]], "species": ["Ga", "Ga", "Ga", "Ga", "Ga", "Ga", "Ga", "Ga", "Ru", "Ru", "Ru", "Ru", "Ru", "Ru", "Ru", "Ru", "Ga", "Ga", "Ga", "Ga", "Ga", "Ga", "Ga", "Ga", "Ga", "Ga", "Sb", "Sb", "Sb", "Sb", "Ga", "Ga", "Ga", "Ga", "As", "As", "As", "As", "Ga", "Ga", "Ga", "Ga", "Sb", "Sb", "Sb", "Sb", "Ga", "Ga", "Ga", "Ga", "As", "As", "As", "As", "Ga", "Ga", "Ga", "Ga", "Sb", "Sb", "Sb", "Sb", "Ga", "Ga", "Ga", "Ga", "As", "As", "As", "As", "Ga", "Ga", "Ga", "Ga", "Sb", "Sb", "Sb", "Sb", "Ga", "Ga", "Ga", "Ga", "As", "As", "As", "As", "Ga", "Ga", "Ga", "Ga", "Ga", "Ga", "Ga", "Ga", "Ga", "Ga", "Ru", "Ru", "Ru", "Ru", "Ru", "Ru", "Ru", "Ru", "Ga", "Ga", "Ga", "Ga", "Ga", "Ga", "Ga", "Ga", "Ru", "Ru", "Ru", "Ru", "Ru", "Ru", "Ru", "Ru", "Ga", "Ga", "Ga", "Ga", "Ga", "Ga", "Ga", "Ga", "Ru", "Ru", "Ru", "Ru", "Ru", "Ru", "Ru", "Ru"], "cartesian_positions_angstrom": [[2.091, 4.149, -15.972], [4.146, 2.092, -15.972], [6.266, 8.323, -15.971], [8.322, 6.268, -15.978], [0.035, 2.093, -15.972], [6.267, 4.213, -15.968], [4.211, 6.268, -15.978], [2.091, 0.036, -15.968], [2.09, 6.276, -14.548], [6.266, 2.099, -14.538], [4.177, 0.008, -14.444], [0.0, 4.183, -14.444], [0.006, 0.008, -14.446], [4.183, 4.183, -14.446], [2.09, 2.088, -14.233], [6.266, 6.264, -14.244], [2.091, 4.236, -13.041], [6.267, 0.057, -13.034], [6.265, 4.104, -12.968], [8.216, 2.097, -13.0], [2.09, 8.274, -12.967], [4.314, 2.098, -13.0], [4.039, 6.272, -13.006], [0.14, 6.273, -13.005], [6.268, 6.115, -11.365], [2.092, 1.917, -11.356], [8.009, 2.095, -10.248], [3.834, 6.271, -10.251], [0.354, 6.27, -10.252], [4.531, 2.095, -10.249], [8.348, 8.354, -8.679], [4.182, 8.358, -8.68], [8.358, 4.184, -8.679], [4.172, 4.18, -8.679], [6.265, 8.322, -7.284], [6.265, 4.215, -7.291], [2.09, 0.039, -7.291], [2.089, 4.148, -7.283], [6.263, 6.268, -5.892], [6.264, 2.095, -5.928], [2.088, 6.271, -5.927], [2.088, 2.092, -5.893], [8.351, 6.264, -4.326], [0.0, 2.088, -4.326], [4.176, 6.264, -4.326], [4.176, 2.088, -4.326], [0.0, 0.0, -2.748], [0.0, 4.176, -2.748], [4.176, 0.0, -2.748], [4.176, 4.176, -2.748], [6.264, 8.351, -1.374], [6.264, 4.176, -1.374], [2.088, 0.0, -1.374], [2.088, 4.176, -1.374], [6.264, 6.264, 0.0], [6.264, 2.088, 0.0], [2.088, 6.264, 0.0], [2.088, 2.088, 0.0], [8.351, 6.264, 1.579], [0.0, 2.088, 1.579], [4.176, 6.264, 1.579], [4.176, 2.088, 1.579], [0.0, 0.0, 3.158], [0.0, 4.176, 3.158], [4.176, 0.0, 3.158], [4.176, 4.176, 3.158], [6.264, 8.351, 4.531], [6.264, 4.176, 4.531], [2.088, 0.0, 4.531], [2.088, 4.176, 4.531], [6.262, 6.264, 5.935], [6.263, 2.088, 5.881], [2.086, 6.264, 5.934], [2.087, 2.088, 5.881], [-0.001, 2.083, 7.442], [4.175, 2.083, 7.442], [4.173, 6.258, 7.539], [-0.001, 6.258, 7.539], [-0.002, 0.045, 9.089], [4.174, 0.045, 9.089], [4.176, 4.12, 9.09], [0.001, 4.12, 9.09], [6.263, 4.007, 10.442], [6.261, 0.149, 10.442], [2.088, 4.006, 10.442], [2.085, 0.149, 10.442], [6.295, 6.254, 11.361], [2.119, 6.254, 11.36], [0.012, 6.258, 12.91], [4.185, 6.257, 12.91], [2.091, 3.996, 12.985], [6.267, 3.996, 12.984], [2.093, 0.164, 12.986], [6.268, 0.164, 12.985], [4.181, 2.079, 13.215], [0.006, 2.079, 13.215], [2.096, 6.256, 14.229], [6.272, 6.256, 14.222], [0.006, 4.174, 14.464], [4.182, 4.174, 14.464], [4.183, -0.015, 14.465], [0.007, -0.015, 14.465], [6.27, 2.08, 14.599], [2.095, 2.08, 14.597], [0.009, 6.256, 15.947], [4.184, 6.256, 15.947], [2.095, 4.216, 15.99], [2.095, 8.297, 15.99], [6.271, 8.299, 15.989], [6.27, 4.214, 15.989], [4.184, 2.081, 16.065], [0.006, 2.08, 16.065], [2.095, 2.082, 17.532], [0.008, -0.023, 17.505], [2.097, 6.257, 17.481], [0.008, 4.187, 17.506], [6.271, 2.082, 17.544], [4.183, -0.023, 17.504], [6.272, 6.257, 17.466], [4.183, 4.187, 17.506], [4.182, 2.082, 19.031], [2.095, -0.005, 19.021], [4.186, 6.258, 19.018], [2.095, 4.17, 19.022], [0.008, 2.083, 19.031], [6.271, -0.01, 19.021], [0.005, 6.258, 19.018], [6.271, 4.174, 19.021], [2.095, 2.083, 20.537], [0.008, -0.006, 20.539], [2.096, 6.26, 20.548], [0.008, 4.174, 20.54], [6.272, 2.084, 20.568], [4.183, -0.005, 20.539], [6.271, 6.259, 20.517], [4.183, 4.173, 20.539]]}, "structure_relaxed_in_r2scan": {"lattice_angstrom": [[8.351, 0.0, 0.0], [0.0, 8.351, 0.0], [-4.174, -0.002, 38.18]], "species": ["Ga", "Ga", "Ga", "Ga", "Ga", "Ga", "Ga", "Ga", "Ru", "Ru", "Ru", "Ru", "Ru", "Ru", "Ru", "Ru", "Ga", "Ga", "Ga", "Ga", "Ga", "Ga", "Ga", "Ga", "Ga", "Ga", "Sb", "Sb", "Sb", "Sb", "Ga", "Ga", "Ga", "Ga", "As", "As", "As", "As", "Ga", "Ga", "Ga", "Ga", "Sb", "Sb", "Sb", "Sb", "Ga", "Ga", "Ga", "Ga", "As", "As", "As", "As", "Ga", "Ga", "Ga", "Ga", "Sb", "Sb", "Sb", "Sb", "Ga", "Ga", "Ga", "Ga", "As", "As", "As", "As", "Ga", "Ga", "Ga", "Ga", "Sb", "Sb", "Sb", "Sb", "Ga", "Ga", "Ga", "Ga", "As", "As", "As", "As", "Ga", "Ga", "Ga", "Ga", "Ga", "Ga", "Ga", "Ga", "Ga", "Ga", "Ru", "Ru", "Ru", "Ru", "Ru", "Ru", "Ru", "Ru", "Ga", "Ga", "Ga", "Ga", "Ga", "Ga", "Ga", "Ga", "Ru", "Ru", "Ru", "Ru", "Ru", "Ru", "Ru", "Ru", "Ga", "Ga", "Ga", "Ga", "Ga", "Ga", "Ga", "Ga", "Ru", "Ru", "Ru", "Ru", "Ru", "Ru", "Ru", "Ru"], "cartesian_positions_angstrom": [[2.089, 4.093, -15.997], [4.081, 2.084, -15.992], [6.265, 8.244, -15.999], [8.263, 6.259, -15.994], [0.097, 2.084, -15.992], [6.265, 4.279, -16.0], [4.266, 6.259, -15.994], [2.089, 0.078, -15.998], [2.089, 6.263, -14.648], [6.264, 2.087, -14.665], [4.181, -0.006, -14.49], [-0.005, 4.172, -14.489], [-0.003, -0.006, -14.489], [4.184, 4.172, -14.489], [2.089, 2.088, -14.117], [6.265, 6.263, -14.044], [2.089, 4.308, -13.042], [6.265, 0.157, -13.051], [6.265, 4.014, -13.04], [8.177, 2.082, -13.013], [2.089, 8.216, -13.033], [4.352, 2.082, -13.012], [3.98, 6.259, -12.999], [0.198, 6.258, -12.999], [6.264, 6.244, -11.396], [2.088, 2.075, -11.389], [7.943, 2.089, -10.262], [3.762, 6.265, -10.253], [0.415, 6.265, -10.253], [4.585, 2.089, -10.261], [8.35, 8.354, -8.684], [4.177, 8.354, -8.684], [8.348, 4.176, -8.684], [4.179, 4.176, -8.684], [6.264, 8.309, -7.29], [6.264, 4.219, -7.289], [2.088, 0.046, -7.293], [2.088, 4.131, -7.293], [6.264, 6.265, -5.886], [6.264, 2.088, -5.934], [2.088, 6.264, -5.937], [2.088, 2.089, -5.886], [8.351, 6.264, -4.326], [0.0, 2.088, -4.326], [4.176, 6.264, -4.326], [4.176, 2.088, -4.326], [0.0, 0.0, -2.748], [0.0, 4.176, -2.748], [4.176, 0.0, -2.748], [4.176, 4.176, -2.748], [6.264, 8.351, -1.374], [6.264, 4.176, -1.374], [2.088, 0.0, -1.374], [2.088, 4.176, -1.374], [6.264, 6.264, 0.0], [6.264, 2.088, 0.0], [2.088, 6.264, 0.0], [2.088, 2.088, 0.0], [8.351, 6.264, 1.579], [0.0, 2.088, 1.579], [4.176, 6.264, 1.579], [4.176, 2.088, 1.579], [0.0, 0.0, 3.158], [0.0, 4.176, 3.158], [4.176, 0.0, 3.158], [4.176, 4.176, 3.158], [6.264, 8.351, 4.531], [6.264, 4.176, 4.531], [2.088, 0.0, 4.531], [2.088, 4.176, 4.531], [6.264, 6.263, 5.947], [6.264, 2.088, 5.891], [2.088, 6.263, 5.946], [2.088, 2.088, 5.889], [0.001, 2.086, 7.451], [4.176, 2.086, 7.45], [4.175, 6.262, 7.553], [0.001, 6.262, 7.553], [-0.0, 0.051, 9.096], [4.178, 0.051, 9.096], [4.178, 4.12, 9.095], [-0.0, 4.12, 9.096], [6.265, 3.983, 10.462], [6.265, 0.186, 10.463], [2.089, 4.002, 10.461], [2.089, 0.167, 10.462], [6.266, 6.26, 11.321], [2.09, 6.26, 11.372], [-0.041, 6.259, 12.917], [4.22, 6.259, 12.917], [2.09, 3.964, 13.02], [6.266, 4.0, 13.029], [2.09, 0.203, 13.02], [6.266, 0.167, 13.03], [4.168, 2.083, 13.267], [0.012, 2.083, 13.268], [2.09, 6.259, 14.072], [6.265, 6.259, 14.208], [0.006, 4.199, 14.546], [4.175, 4.199, 14.546], [4.174, -0.033, 14.547], [0.006, -0.033, 14.547], [6.266, 2.083, 14.608], [2.09, 2.083, 14.656], [0.044, 6.258, 15.986], [4.136, 6.258, 15.986], [2.09, 4.268, 16.024], [2.09, 8.249, 16.024], [6.266, 8.327, 16.027], [6.266, 4.19, 16.027], [4.214, 2.083, 16.104], [-0.034, 2.083, 16.103], [2.09, 2.083, 17.558], [0.004, -0.024, 17.563], [2.091, 6.258, 17.711], [0.004, 4.19, 17.562], [6.266, 2.082, 17.745], [4.177, -0.024, 17.562], [6.266, 6.258, 17.484], [4.177, 4.19, 17.562], [4.106, 2.082, 19.115], [2.091, 0.07, 19.115], [4.249, 6.258, 19.104], [2.091, 4.096, 19.116], [0.075, 2.082, 19.116], [6.266, -0.074, 19.104], [-0.068, 6.258, 19.103], [6.266, 4.239, 19.103], [2.091, 2.083, 20.703], [0.0, -0.007, 20.663], [2.09, 6.259, 20.506], [0.0, 4.172, 20.663], [6.266, 2.083, 20.526], [4.181, -0.007, 20.663], [6.266, 6.258, 20.673], [4.181, 4.172, 20.663]]}}, {"contact_face": "(100)", "contact_strains_percent": [3.8, 3.8], "area_angstrom2": 87.2, "formula": "As20Ga90Ru37Sb25", "electron_barrier_eV": 0.3, "hole_barrier_eV": 0.11, "interface_energy_J_per_m2": 0.66, "rough_electron_barriers_at_the_semiconductors_upper_and_lower_faces_from_the_field_in_its_middle_eV": [0.17, 0.43], "k_mesh": [4, 4, 1], "largest_force_eV_per_angstrom": 0.085, "relaxation_settled": true, "thickest_mixed_layer_angstrom": 0.0, "contact_atoms": 82, "contact_atoms_over_3.6_angstrom_from_the_semiconductors": 60, "structure_from_the_learned_potential": {"lattice_angstrom": [[4.176, 8.351, 0.0], [-8.351, 4.176, 0.0], [-2.331, 2.386, 41.028]], "species": ["Ga", "Ga", "Ga", "Ga", "Ga", "Ga", "Ga", "Ga", "Ga", "Ru", "Ru", "Ru", "Ru", "Ru", "Ru", "Ru", "Ru", "Ru", "Ga", "Ga", "Ga", "Ga", "Ga", "Ga", "Ga", "Ga", "Ga", "Ru", "Ga", "Ga", "Ga", "Sb", "Sb", "Sb", "Sb", "Sb", "Ga", "Ga", "Ga", "Ga", "Ga", "As", "As", "As", "As", "As", "Ga", "Ga", "Ga", "Ga", "Ga", "Sb", "Sb", "Sb", "Sb", "Sb", "Ga", "Ga", "Ga", "Ga", "Ga", "As", "As", "As", "As", "As", "Ga", "Ga", "Ga", "Ga", "Ga", "Sb", "Sb", "Sb", "Sb", "Sb", "Ga", "Ga", "Ga", "Ga", "Ga", "As", "As", "As", "As", "As", "Ga", "Ga", "Ga", "Ga", "Ga", "Sb", "Sb", "Sb", "Sb", "Sb", "Ga", "Ga", "Ga", "Ga", "Ga", "As", "As", "As", "As", "As", "Ga", "Ga", "Ga", "Ga", "Ga", "Sb", "Sb", "Sb", "Sb", "Sb", "Ga", "Ga", "Ga", "Ga", "Ga", "Ga", "Ga", "Ga", "Ga", "Ga", "Ga", "Ru", "Ru", "Ru", "Ru", "Ru", "Ru", "Ru", "Ru", "Ru", "Ga", "Ga", "Ga", "Ga", "Ga", "Ga", "Ga", "Ga", "Ga", "Ru", "Ru", "Ru", "Ru", "Ru", "Ru", "Ru", "Ru", "Ru", "Ga", "Ga", "Ga", "Ga", "Ga", "Ga", "Ga", "Ga", "Ga", "Ru", "Ru", "Ru", "Ru", "Ru", "Ru", "Ru", "Ru", "Ru"], "cartesian_positions_angstrom": [[-4.158, 12.167, -16.253], [1.382, 9.392, -16.248], [-5.568, 9.333, -16.239], [-1.385, 10.79, -16.228], [-1.396, 3.812, -16.201], [-6.959, 6.581, -16.211], [-0.036, 6.556, -16.205], [-2.816, 7.945, -16.18], [-4.183, 5.192, -16.149], [2.1, 7.27, -14.917], [-0.711, 8.693, -14.777], [-0.711, 1.708, -14.755], [-3.461, 10.092, -14.766], [0.696, 4.478, -14.671], [-4.92, 7.296, -14.637], [-3.47, 3.112, -14.634], [-6.321, 4.509, -14.607], [-2.099, 5.92, -14.318], [-1.361, 3.72, -13.44], [1.376, 9.243, -13.458], [0.114, 6.642, -13.409], [-1.361, 10.788, -13.435], [-2.85, 8.114, -13.391], [-4.261, 12.135, -13.383], [-5.548, 9.377, -13.387], [-7.03, 6.566, -13.34], [-4.308, 5.212, -13.302], [2.111, 7.156, -12.001], [-2.076, 6.361, -11.656], [-2.259, 9.385, -11.315], [2.224, 9.348, -10.953], [0.345, 2.156, -10.403], [-4.412, 6.177, -10.383], [0.234, 6.394, -10.272], [-0.076, 10.447, -10.183], [-4.418, 10.511, -10.26], [-4.312, 8.305, -8.745], [0.053, 4.188, -8.747], [-8.2, 4.247, -8.682], [-4.188, 4.259, -8.642], [-0.038, 8.37, -8.556], [-6.218, 4.166, -7.216], [2.055, 4.176, -7.254], [2.143, 8.391, -7.305], [-2.053, 4.178, -7.35], [-2.179, 8.327, -7.313], [-2.096, 10.398, -5.907], [-6.267, 6.272, -5.889], [2.098, 6.296, -5.92], [-2.08, 2.108, -5.927], [-2.094, 6.253, -5.931], [-4.176, 2.088, -4.326], [-4.176, 6.264, -4.326], [-4.176, 10.439, -4.326], [0.0, 2.088, -4.326], [0.0, 6.264, -4.326], [-4.176, 4.176, -2.748], [-4.176, 8.351, -2.748], [0.0, 0.0, -2.748], [0.0, 4.176, -2.748], [0.0, 8.351, -2.748], [-6.264, 4.176, -1.374], [2.088, 4.176, -1.374], [2.088, 8.351, -1.374], [-2.088, 4.176, -1.374], [-2.088, 8.351, -1.374], [-2.088, 10.439, 0.0], [-6.264, 6.264, 0.0], [2.088, 6.264, 0.0], [-2.088, 2.088, 0.0], [-2.088, 6.264, 0.0], [-4.176, 2.088, 1.579], [-4.176, 6.264, 1.579], [-4.176, 10.439, 1.579], [0.0, 2.088, 1.579], [0.0, 6.264, 1.579], [-4.176, 4.176, 3.158], [-4.176, 8.351, 3.158], [0.0, 0.0, 3.158], [0.0, 4.176, 3.158], [0.0, 8.351, 3.158], [-6.264, 4.176, 4.531], [2.088, 4.176, 4.531], [2.088, 8.351, 4.531], [-2.088, 4.176, 4.531], [-2.088, 8.351, 4.531], [-2.105, 10.443, 5.915], [-6.244, 6.263, 5.912], [2.077, 6.262, 5.908], [-2.09, 2.088, 5.896], [-2.087, 6.265, 5.914], [0.003, 2.08, 7.463], [-0.001, 10.43, 7.475], [-0.002, 6.261, 7.504], [-4.202, 10.417, 7.506], [-4.16, 6.278, 7.522], [4.118, 8.355, 9.045], [-4.141, 4.158, 9.06], [0.048, 4.148, 9.056], [-0.036, 8.361, 9.078], [-4.175, 8.358, 9.146], [-6.288, 4.119, 10.349], [-2.013, 4.178, 10.444], [2.025, 8.398, 10.452], [-6.276, 8.316, 10.506], [-2.074, 8.394, 10.54], [-6.325, 6.126, 11.776], [2.062, 6.303, 11.8], [-2.013, 6.26, 11.839], [-2.084, 2.13, 11.893], [-2.041, 10.522, 11.919], [-4.149, 5.801, 13.309], [-4.251, 10.464, 13.44], [0.004, 1.637, 13.455], [0.04, 6.474, 13.514], [-4.181, 2.855, 13.549], [0.706, 4.035, 14.232], [-4.821, 8.2, 14.675], [-3.727, 6.086, 16.199], [0.436, 7.54, 16.215], [-5.065, 10.514, 16.202], [-7.922, 4.832, 16.22], [-5.078, 3.351, 16.226], [-0.954, 4.826, 16.301], [-2.362, 2.021, 16.318], [-2.277, 8.997, 16.341], [-6.554, 7.488, 16.342], [-4.403, 8.274, 17.333], [2.522, 8.296, 17.499], [-5.815, 5.431, 17.531], [-2.993, 11.094, 17.525], [-1.65, 6.87, 17.53], [-3.027, 4.088, 17.545], [-0.231, 9.622, 17.554], [1.185, 5.499, 17.556], [-0.273, 2.731, 17.58], [-5.094, 10.357, 19.033], [-3.74, 6.196, 19.046], [-7.91, 4.79, 19.068], [0.454, 7.558, 19.067], [-6.489, 7.566, 19.065], [-5.105, 3.388, 19.079], [-0.936, 4.809, 19.083], [-2.351, 8.971, 19.073], [-2.336, 2.005, 19.098], [2.542, 8.264, 20.475], [-3.036, 11.051, 20.48], [-0.249, 9.658, 20.475], [1.159, 5.484, 20.485], [-4.424, 8.274, 20.454], [-1.645, 6.884, 20.484], [-0.24, 2.703, 20.499], [-5.811, 5.493, 20.485], [-3.029, 4.102, 20.489], [-2.319, 2.007, 21.932], [-7.896, 4.792, 21.94], [-5.132, 3.414, 21.933], [0.451, 7.552, 21.932], [-5.117, 10.343, 21.942], [-2.364, 8.956, 21.944], [-0.932, 4.799, 21.941], [-6.497, 7.578, 21.951], [-3.735, 6.203, 21.939], [2.537, 8.267, 23.377], [-3.042, 11.046, 23.383], [-0.249, 9.659, 23.318], [1.152, 5.473, 23.406], [-4.436, 8.267, 23.485], [-1.649, 6.877, 23.402], [-0.238, 2.712, 23.41], [-5.813, 5.506, 23.41], [-3.027, 4.101, 23.368]]}, "structure_relaxed_in_r2scan": {"lattice_angstrom": [[4.176, 8.351, 0.0], [-8.351, 4.176, 0.0], [-2.298, 2.385, 41.0]], "species": ["Ga", "Ga", "Ga", "Ga", "Ga", "Ga", "Ga", "Ga", "Ga", "Ru", "Ru", "Ru", "Ru", "Ru", "Ru", "Ru", "Ru", "Ru", "Ga", "Ga", "Ga", "Ga", "Ga", "Ga", "Ga", "Ga", "Ga", "Ru", "Ga", "Ga", "Ga", "Sb", "Sb", "Sb", "Sb", "Sb", "Ga", "Ga", "Ga", "Ga", "Ga", "As", "As", "As", "As", "As", "Ga", "Ga", "Ga", "Ga", "Ga", "Sb", "Sb", "Sb", "Sb", "Sb", "Ga", "Ga", "Ga", "Ga", "Ga", "As", "As", "As", "As", "As", "Ga", "Ga", "Ga", "Ga", "Ga", "Sb", "Sb", "Sb", "Sb", "Sb", "Ga", "Ga", "Ga", "Ga", "Ga", "As", "As", "As", "As", "As", "Ga", "Ga", "Ga", "Ga", "Ga", "Sb", "Sb", "Sb", "Sb", "Sb", "Ga", "Ga", "Ga", "Ga", "Ga", "As", "As", "As", "As", "As", "Ga", "Ga", "Ga", "Ga", "Ga", "Sb", "Sb", "Sb", "Sb", "Sb", "Ga", "Ga", "Ga", "Ga", "Ga", "Ga", "Ga", "Ga", "Ga", "Ga", "Ga", "Ru", "Ru", "Ru", "Ru", "Ru", "Ru", "Ru", "Ru", "Ru", "Ga", "Ga", "Ga", "Ga", "Ga", "Ga", "Ga", "Ga", "Ga", "Ru", "Ru", "Ru", "Ru", "Ru", "Ru", "Ru", "Ru", "Ru", "Ga", "Ga", "Ga", "Ga", "Ga", "Ga", "Ga", "Ga", "Ga", "Ru", "Ru", "Ru", "Ru", "Ru", "Ru", "Ru", "Ru", "Ru"], "cartesian_positions_angstrom": [[-4.152, 12.167, -16.241], [1.343, 9.4, -16.237], [-5.573, 9.298, -16.207], [-1.397, 10.789, -16.193], [-1.42, 3.831, -16.164], [-6.966, 6.594, -16.172], [-0.077, 6.554, -16.168], [-2.837, 7.926, -16.133], [-4.19, 5.193, -16.092], [2.098, 7.267, -14.96], [-0.73, 8.681, -14.755], [-0.743, 1.71, -14.819], [-3.481, 10.089, -14.762], [0.71, 4.496, -14.642], [-4.929, 7.287, -14.594], [-3.497, 3.119, -14.631], [-6.354, 4.558, -14.6], [-2.104, 5.89, -14.251], [-1.366, 3.675, -13.408], [1.386, 9.231, -13.458], [0.112, 6.647, -13.383], [-1.397, 10.835, -13.421], [-2.868, 8.108, -13.345], [-4.274, 12.145, -13.38], [-5.541, 9.371, -13.346], [-7.089, 6.561, -13.259], [-4.338, 5.199, -13.241], [2.101, 7.16, -11.998], [-2.103, 6.315, -11.644], [-2.23, 9.44, -11.333], [2.269, 9.374, -10.99], [0.443, 2.135, -10.435], [-4.453, 6.158, -10.365], [0.217, 6.412, -10.281], [-0.038, 10.443, -10.172], [-4.41, 10.512, -10.288], [-4.322, 8.325, -8.748], [0.073, 4.191, -8.794], [-8.177, 4.22, -8.675], [-4.192, 4.241, -8.62], [-0.038, 8.365, -8.549], [-6.212, 4.165, -7.192], [2.046, 4.175, -7.262], [2.156, 8.39, -7.305], [-2.035, 4.17, -7.369], [-2.184, 8.324, -7.315], [-2.1, 10.388, -5.898], [-6.268, 6.279, -5.88], [2.101, 6.294, -5.92], [-2.075, 2.112, -5.927], [-2.093, 6.242, -5.935], [-4.176, 2.088, -4.326], [-4.176, 6.264, -4.326], [-4.176, 10.439, -4.326], [0.0, 2.088, -4.326], [0.0, 6.264, -4.326], [-4.176, 4.176, -2.748], [-4.176, 8.351, -2.748], [0.0, 0.0, -2.748], [0.0, 4.176, -2.748], [0.0, 8.351, -2.748], [-6.264, 4.176, -1.374], [2.088, 4.176, -1.374], [2.088, 8.351, -1.374], [-2.088, 4.176, -1.374], [-2.088, 8.351, -1.374], [-2.088, 10.439, 0.0], [-6.264, 6.264, 0.0], [2.088, 6.264, 0.0], [-2.088, 2.088, 0.0], [-2.088, 6.264, 0.0], [-4.176, 2.088, 1.579], [-4.176, 6.264, 1.579], [-4.176, 10.439, 1.579], [0.0, 2.088, 1.579], [0.0, 6.264, 1.579], [-4.176, 4.176, 3.158], [-4.176, 8.351, 3.158], [0.0, 0.0, 3.158], [0.0, 4.176, 3.158], [0.0, 8.351, 3.158], [-6.264, 4.176, 4.531], [2.088, 4.176, 4.531], [2.088, 8.351, 4.531], [-2.088, 4.176, 4.531], [-2.088, 8.351, 4.531], [-2.107, 10.445, 5.918], [-6.244, 6.262, 5.911], [2.075, 6.261, 5.909], [-2.095, 2.087, 5.891], [-2.091, 6.262, 5.917], [-0.002, 2.091, 7.451], [-0.002, 10.436, 7.475], [-0.006, 6.26, 7.505], [-4.208, 10.417, 7.51], [-4.164, 6.277, 7.529], [4.101, 8.37, 9.028], [-4.14, 4.155, 9.071], [0.042, 4.144, 9.057], [-0.048, 8.365, 9.067], [-4.19, 8.356, 9.146], [-6.309, 4.123, 10.334], [-2.014, 4.171, 10.458], [2.014, 8.421, 10.434], [-6.29, 8.315, 10.511], [-2.084, 8.392, 10.526], [-6.344, 6.117, 11.779], [2.05, 6.323, 11.771], [-2.007, 6.266, 11.838], [-2.101, 2.124, 11.917], [-2.044, 10.522, 11.887], [-4.151, 5.802, 13.298], [-4.264, 10.488, 13.409], [-0.008, 1.62, 13.469], [0.058, 6.497, 13.506], [-4.231, 2.891, 13.518], [0.696, 4.041, 14.26], [-4.796, 8.226, 14.671], [-3.71, 6.056, 16.149], [0.429, 7.539, 16.168], [-5.038, 10.516, 16.16], [-7.928, 4.841, 16.156], [-5.04, 3.29, 16.171], [-0.974, 4.797, 16.314], [-2.356, 2.034, 16.343], [-2.214, 9.008, 16.308], [-6.535, 7.445, 16.324], [-4.368, 8.273, 17.261], [2.523, 8.293, 17.44], [-5.809, 5.383, 17.467], [-2.975, 11.101, 17.512], [-1.645, 6.856, 17.532], [-3.04, 4.079, 17.568], [-0.221, 9.593, 17.64], [1.205, 5.484, 17.503], [-0.24, 2.734, 17.625], [-5.088, 10.363, 18.98], [-3.736, 6.215, 18.999], [-7.899, 4.781, 19.023], [0.478, 7.528, 19.036], [-6.457, 7.575, 19.014], [-5.106, 3.395, 19.055], [-0.916, 4.832, 19.066], [-2.357, 8.974, 19.039], [-2.316, 2.003, 19.09], [2.555, 8.266, 20.465], [-3.031, 11.053, 20.469], [-0.234, 9.682, 20.506], [1.178, 5.491, 20.462], [-4.42, 8.288, 20.42], [-1.627, 6.915, 20.491], [-0.226, 2.704, 20.488], [-5.791, 5.52, 20.442], [-3.017, 4.124, 20.487], [-2.284, 2.012, 21.926], [-7.874, 4.798, 21.925], [-5.137, 3.43, 21.921], [0.469, 7.527, 21.929], [-5.112, 10.336, 21.932], [-2.368, 8.961, 21.941], [-0.9, 4.805, 21.93], [-6.484, 7.573, 21.927], [-3.729, 6.214, 21.924], [2.548, 8.253, 23.353], [-3.047, 11.037, 23.374], [-0.236, 9.645, 23.292], [1.179, 5.441, 23.405], [-4.433, 8.26, 23.469], [-1.649, 6.868, 23.401], [-0.2, 2.706, 23.397], [-5.798, 5.501, 23.385], [-3.004, 4.097, 23.323]]}}, {"contact_face": "(110)", "contact_strains_percent": [4.5, -1.5], "area_angstrom2": 52.3, "formula": "As12Ga53Ru22Sb12", "electron_barrier_eV": 0.25, "hole_barrier_eV": 0.17, "interface_energy_J_per_m2": 0.8, "k_mesh": [6, 4, 1], "largest_force_eV_per_angstrom": 0.089, "relaxation_settled": true, "thickest_mixed_layer_angstrom": 0.2, "contact_atoms": 50, "contact_atoms_over_3.6_angstrom_from_the_semiconductors": 36, "structure_from_the_learned_potential": {"lattice_angstrom": [[4.176, 4.176, 0.0], [-8.351, 4.176, 0.0], [-2.369, 2.098, 38.772]], "species": ["Ga", "Ga", "Ru", "Ga", "Ga", "Ru", "Ru", "Ru", "Ru", "Ga", "Ga", "Ga", "Ga", "Ga", "Ru", "Ga", "Ga", "Ga", "Sb", "Sb", "Sb", "Ga", "Ga", "Ga", "As", "As", "As", "Ga", "Ga", "Ga", "Sb", "Sb", "Sb", "Ga", "Ga", "Ga", "As", "As", "As", "Ga", "Ga", "Ga", "Sb", "Sb", "Sb", "Ga", "Ga", "Ga", "As", "As", "As", "Ga", "Ga", "Ga", "Sb", "Sb", "Sb", "Ga", "Ga", "Ga", "As", "As", "As", "Ga", "Ga", "Ga", "Ga", "Ru", "Ru", "Ru", "Ru", "Ga", "Ga", "Ga", "Ga", "Ru", "Ga", "Ru", "Ga", "Ru", "Ga", "Ru", "Ga", "Ru", "Ga", "Ru", "Ga", "Ru", "Ga", "Ru", "Ga", "Ru", "Ga", "Ru", "Ga", "Ru", "Ga", "Ru", "Ga"], "cartesian_positions_angstrom": [[-1.821, 6.189, -16.269], [-3.821, 4.19, -16.214], [-1.259, 3.594, -16.187], [1.318, 3.065, -16.066], [-0.762, 1.025, -16.065], [-4.456, 6.787, -16.122], [0.782, 5.729, -16.081], [-6.418, 4.57, -16.011], [-2.638, 5.282, -14.062], [-2.288, 2.66, -14.079], [-5.037, 3.156, -14.064], [-0.208, 4.488, -14.046], [-5.378, 5.797, -14.026], [-3.583, 7.87, -14.012], [2.264, 4.21, -13.878], [2.082, 2.755, -11.856], [-2.029, 1.382, -11.815], [-2.173, 5.918, -11.81], [0.019, 6.242, -10.328], [0.02, 2.104, -10.304], [-4.243, 6.31, -10.218], [-4.193, 4.17, -8.692], [-0.042, 4.19, -8.679], [-8.278, 4.211, -8.644], [-6.236, 4.175, -7.256], [2.091, 4.192, -7.32], [-2.107, 4.172, -7.292], [-2.091, 6.255, -5.904], [-6.256, 6.292, -5.915], [-2.093, 2.083, -5.916], [-4.176, 2.088, -4.326], [-4.176, 6.264, -4.326], [0.0, 2.088, -4.326], [-4.176, 4.176, -2.748], [0.0, 0.0, -2.748], [0.0, 4.176, -2.748], [-6.264, 4.176, -1.374], [2.088, 4.176, -1.374], [-2.088, 4.176, -1.374], [-2.088, 6.264, 0.0], [-6.264, 6.264, 0.0], [-2.088, 2.088, 0.0], [-4.176, 2.088, 1.579], [-4.176, 6.264, 1.579], [0.0, 2.088, 1.579], [-4.176, 4.176, 3.158], [0.0, 0.0, 3.158], [0.0, 4.176, 3.158], [-6.264, 4.176, 4.531], [2.088, 4.176, 4.531], [-2.088, 4.176, 4.531], [-2.115, 6.274, 5.894], [-6.265, 6.265, 5.925], [-2.066, 2.079, 5.895], [-4.179, 2.084, 7.421], [-0.005, 2.113, 7.53], [-4.175, 6.229, 7.531], [-4.073, 4.09, 9.08], [-0.101, 4.252, 9.079], [-8.352, 4.171, 9.086], [-6.208, 3.964, 10.383], [2.027, 4.362, 10.386], [-2.085, 4.164, 10.601], [-1.795, 2.04, 12.065], [-2.377, 6.286, 12.066], [-5.079, 4.884, 12.295], [0.906, 3.426, 12.296], [-0.427, 2.554, 14.085], [-3.747, 5.763, 14.083], [1.586, 4.835, 14.21], [-5.747, 3.474, 14.21], [-4.174, 8.333, 14.161], [-3.174, 3.176, 14.242], [-0.993, 5.137, 14.241], [-6.26, 6.249, 14.33], [-2.082, 4.152, 16.313], [-1.53, 1.571, 16.336], [-5.218, 7.321, 16.342], [-4.696, 4.671, 16.294], [-4.169, 2.064, 16.379], [0.537, 3.638, 16.299], [-7.296, 5.162, 16.329], [-2.635, 6.732, 16.33], [-3.652, 5.702, 18.425], [-3.118, 3.112, 18.455], [1.564, 4.686, 18.428], [-6.267, 6.232, 18.392], [-5.729, 3.622, 18.414], [-1.049, 5.188, 18.455], [-0.513, 2.603, 18.424], [-8.333, 4.167, 18.428], [-5.231, 7.294, 20.45], [-4.704, 4.646, 20.526], [-4.175, 2.06, 20.549], [0.512, 3.628, 20.551], [-7.287, 5.208, 20.519], [-2.586, 6.768, 20.512], [-2.071, 4.13, 20.588], [-1.554, 1.556, 20.539]]}, "structure_relaxed_in_r2scan": {"lattice_angstrom": [[4.176, 4.176, 0.0], [-8.351, 4.176, 0.0], [-2.35, 2.077, 38.75]], "species": ["Ga", "Ga", "Ru", "Ga", "Ga", "Ru", "Ru", "Ru", "Ru", "Ga", "Ga", "Ga", "Ga", "Ga", "Ru", "Ga", "Ga", "Ga", "Sb", "Sb", "Sb", "Ga", "Ga", "Ga", "As", "As", "As", "Ga", "Ga", "Ga", "Sb", "Sb", "Sb", "Ga", "Ga", "Ga", "As", "As", "As", "Ga", "Ga", "Ga", "Sb", "Sb", "Sb", "Ga", "Ga", "Ga", "As", "As", "As", "Ga", "Ga", "Ga", "Sb", "Sb", "Sb", "Ga", "Ga", "Ga", "As", "As", "As", "Ga", "Ga", "Ga", "Ga", "Ru", "Ru", "Ru", "Ru", "Ga", "Ga", "Ga", "Ga", "Ru", "Ga", "Ru", "Ga", "Ru", "Ga", "Ru", "Ga", "Ru", "Ga", "Ru", "Ga", "Ru", "Ga", "Ru", "Ga", "Ru", "Ga", "Ru", "Ga", "Ru", "Ga", "Ru", "Ga"], "cartesian_positions_angstrom": [[-1.882, 6.164, -16.284], [-3.798, 4.243, -16.214], [-1.246, 3.581, -16.209], [1.31, 3.13, -16.021], [-0.813, 1.044, -16.021], [-4.523, 6.85, -16.106], [0.696, 5.789, -15.981], [-6.376, 4.522, -15.954], [-2.643, 5.285, -14.052], [-2.254, 2.675, -14.072], [-4.981, 3.102, -14.086], [-0.207, 4.422, -14.008], [-5.314, 5.767, -14.006], [-3.57, 7.841, -13.983], [2.28, 4.21, -13.843], [2.118, 2.739, -11.835], [-2.025, 1.439, -11.79], [-2.153, 5.925, -11.783], [0.017, 6.237, -10.295], [0.049, 2.103, -10.287], [-4.219, 6.279, -10.19], [-4.196, 4.154, -8.663], [-0.035, 4.181, -8.658], [-8.291, 4.201, -8.636], [-6.244, 4.168, -7.247], [2.092, 4.192, -7.308], [-2.108, 4.163, -7.28], [-2.091, 6.246, -5.898], [-6.257, 6.286, -5.91], [-2.092, 2.077, -5.906], [-4.176, 2.088, -4.326], [-4.176, 6.264, -4.326], [0.0, 2.088, -4.326], [-4.176, 4.176, -2.748], [0.0, 0.0, -2.748], [0.0, 4.176, -2.748], [-6.264, 4.176, -1.374], [2.088, 4.176, -1.374], [-2.088, 4.176, -1.374], [-2.088, 6.264, 0.0], [-6.264, 6.264, 0.0], [-2.088, 2.088, 0.0], [-4.176, 2.088, 1.579], [-4.176, 6.264, 1.579], [0.0, 2.088, 1.579], [-4.176, 4.176, 3.158], [0.0, 0.0, 3.158], [0.0, 4.176, 3.158], [-6.264, 4.176, 4.531], [2.088, 4.176, 4.531], [-2.088, 4.176, 4.531], [-2.118, 6.275, 5.899], [-6.265, 6.263, 5.931], [-2.064, 2.076, 5.898], [-4.179, 2.087, 7.409], [-0.004, 2.119, 7.528], [-4.178, 6.226, 7.53], [-4.096, 4.087, 9.07], [-0.096, 4.259, 9.064], [-8.356, 4.173, 9.065], [-6.223, 3.937, 10.376], [2.028, 4.395, 10.373], [-2.094, 4.168, 10.567], [-1.801, 2.09, 12.04], [-2.381, 6.24, 12.046], [-5.198, 4.894, 12.333], [0.997, 3.42, 12.314], [-0.392, 2.536, 14.053], [-3.787, 5.772, 14.061], [1.593, 4.929, 14.207], [-5.753, 3.359, 14.198], [-4.176, 8.325, 14.136], [-3.2, 3.205, 14.197], [-0.964, 5.1, 14.188], [-6.246, 6.302, 14.346], [-2.09, 4.174, 16.249], [-1.501, 1.616, 16.332], [-5.29, 7.417, 16.37], [-4.676, 4.658, 16.258], [-4.153, 2.051, 16.412], [0.52, 3.656, 16.271], [-7.216, 5.066, 16.275], [-2.678, 6.695, 16.331], [-3.738, 5.779, 18.457], [-3.07, 3.149, 18.462], [1.566, 4.729, 18.402], [-6.292, 6.184, 18.368], [-5.642, 3.518, 18.353], [-1.058, 5.138, 18.467], [-0.48, 2.599, 18.425], [-8.28, 4.203, 18.415], [-5.32, 7.388, 20.374], [-4.697, 4.603, 20.514], [-4.152, 2.048, 20.516], [0.497, 3.628, 20.553], [-7.206, 5.14, 20.561], [-2.554, 6.767, 20.495], [-2.059, 4.13, 20.678], [-1.542, 1.585, 20.548]]}}], "notes_on_the_results": {"notes": ["at electron barriers under 0.19 eV the Fermi level is inside r²SCAN's own conduction band, whose electrons may hold the barrier up", "the search could add or remove atoms at the chemical potentials given, as if from a reservoir, and the interface energy includes what that gained; had the two crystals been their only source, with pure elements left over or the alloy's proportions shifted, the same cells would give 0.86 J/m², or less if those elements reacted in turn", "along (001) this ordered alloy is a stack of pure planes, and the search tried only three of each face's four endings, so which parent compound's layer meets the contact, and a surplus of up to a plane, may come from that limit or from only a slight preference"]}, "run_times": ["structure search with the learned potential PET-MAD, 4 runs (99 to 175 atoms): 370 to 781 s each on 16 vCPUs (AMD EPYC).", "r²SCAN relaxation in our DFT code, 4 runs (99 to 175 atoms): 199 to 657 s each on 16 vCPUs (AMD EPYC).", "r²SCAN single point in our DFT code (175 atoms): 768 s on 60 vCPUs (AMD EPYC).", "r²SCAN single point in our DFT code, 2 runs (99 to 136 atoms): 200 to 235 s each on 16 vCPUs (AMD EPYC, Intel Xeon).", "r²SCAN single point in our DFT code (172 atoms): 282 s on 60 vCPUs (AMD EPYC)."]}